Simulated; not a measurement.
{"formula": "CuIn2PS2", "space_group": "I-4m2", "property": "Bader charges", "method": {"name": "r²SCAN, with Bader's analysis of the density", "program": "our DFT code", "known_error": "In our tests on over 100 crystals, our DFT code's and VASP's mean charges of an element differed by 0.01 e in the median, and by about 0.3 e at most, in perchlorates, where our DFT code's match a calculation with all the electrons."}, "notes": ["A Bader charge is not an oxidation state: in a salt it's usually smaller, and in an alloy it also counts how the atoms share the space.", "Our own script averages the atoms' charges, and gives any maximum of the density on a bond between two like atoms of a non-metal or metalloid to those atoms.", "The remaining notes are on the crystal's structure and ground state.", "r²SCAN puts Cu's and Ag's filled d levels too high, so such a compound's gap is typically 0.6 to 1.1 eV too narrow, and can close."], "values": {"mean_charges_e": {"Cu": 0.52, "In": 1.14, "P": -0.97, "S": -0.92}, "mean_basin_volumes_Å3": {"Cu": 14.6, "In": 20.0, "P": 28.9, "S": 26.4}}, "structure": {"cell": {"a": 4.04, "c": 16.703}, "sites": [["Cu", "2a", 0, 0, 0], ["In", "4e", 0, 0, 0.3409], ["P", "2c", 0, 0.5, 0.25], ["S", "4f", 0, 0.5, 0.5699]], "relaxed_in": "r²SCAN", "starting_structure": "a calculated one, made by putting other elements into a structure from the Materials Project or the Crystallography Open Database and relaxing it with the learned potential PET-OMat"}, "ground_state": {"method": "r²SCAN", "program": "our DFT code", "energy_above_hull_meV_per_atom": 16, "magnetic_order": "none"}, "run_times": {"this_property": ["Our DFT code, r²SCAN single point with Bader charges (6 atoms, 400 k-points): 15 s on 4 vCPUs (Intel Xeon)."]}}